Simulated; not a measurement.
{"formula": "BaPdTe", "space_group": "I4_1md", "property": "point defect", "of": {"defect": "Sb on Te's site"}, "method": {"name": "HSE06 supercell at one k-point, with the atoms held where r²SCAN+rVV10 left them after a search in PBEsol, and corrected for its size", "program": "VASP 6.6.1, with our DFT code for the band gap and the permittivities, and pydefect 0.10.1 for the correction"}, "notes": ["Charges from +1 to −1 were calculated, in a supercell of 54 atoms whose images lie 12.8 Å apart. There, at one mean-value k-point, away from Γ, VASP relaxed eight defect structures with PBEsol, and then, with r²SCAN+rVV10, the best at each charge that the defect held. A relaxation stops, often at its first step in the second functional, once it is predicted to gain under 4 meV more in the first or 8 meV in the second, and that gain is counted. One that runs out of steps may have up to 50 meV left. The size correction (after Kumagai and Oba) uses a static permittivity of 16.5 to 17.1 by axis.", "Only the nearest neighbours are listed, so longer bonds may be left out.", "The remaining notes are on the crystal's structure and ground state.", "Without spin–orbit coupling, a narrow gap in r²SCAN+rVV10 of a compound of Sb, Te, Hg or Tl can be too wide as well as too narrow."], "caution": "Some of these results are doubtful; see the notes after them.", "structure": {"cell": {"a": 4.625, "c": 16.292}, "sites": [["Ba", "4a", 0, 0, 0], ["Pd", "4a", 0, 0, 0.4178], ["Te", "4a", 0, 0, 0.584]], "relaxed_in": "r²SCAN+rVV10", "starting_structure": "a calculated one from the Alexandria database"}, "values": {"host_band_gap_eV": 1.07, "stable_charges": [0, -1], "transition_levels": [{"charges": "0/-1", "above_valence_band_eV": null, "below_conduction_band_eV": null}]}, "ground_state": {"method": "r²SCAN+rVV10", "program": "our DFT code", "energy_above_hull_meV_per_atom": 60, "magnetic_order": "none"}, "notes_on_the_results": {"notes": ["VASP then ran HSE06 on two of the defect's structures and on the perfect cell, with the atoms held. Those are the states that were stable in r²SCAN or might become so, and the hybrid hasn't tested any other charge. The valence-band top is the perfect cell's highest level, moved by r²SCAN's step from its k-point to the true top, and the gap of 1.1 eV is HSE06's by our DFT code. These values leave out spin–orbit coupling, which hardly changes the ground state's gap.", "A carrier that is widely spread in r²SCAN isn't shown to be localised in the hybrid. In so small a cell its exchange with itself and the size correction then make its level too deep, so that isn't settled. In our tests such acceptors came out 0.15 to 0.35 eV deeper than measured.", "As the Fermi level rises through the gap, the defect's charge goes from 0 to −1. (0/−1) isn't settled, and came out 0.34 eV above the valence-band top and 0.74 eV below the conduction-band bottom. No positive state was found to be stable in the gap.", "Counting from the valence-band top, the study from r²SCAN+rVV10's energies, in the same gap, has (0/−1) not settled.", "At a charge of −1, it has 3 Pd at 2.66 to 2.70 Å, where Te had 3 Pd at 2.69 Å. At a charge of 0, with one unpaired electron and 37% of the atoms' spin on one Pd and one Sb, it has 3 Pd at 2.64 Å, where Te had 3 Pd at 2.69 Å.", "At a charge of 0 the structure wasn't relaxed in the hybrid, and may spread the hole too far in so polar a crystal, so its level may be deeper.", "The remaining notes are on the crystal's structure and ground state.", "Another structure of this formula, one from Alexandria in space group P6_3/mmc, lies 11 meV per atom below the crystal."], "on_the_method": {"known_error": "Only two deep acceptors' levels were checked, which were 0.06 and 0.13 eV deeper than measured."}}, "run_times": {"this_property": ["Our DFT code, r²SCAN single point, 2 runs (6 atoms): 8 s (75 k-points) and 12 s (243 k-points) on 4 vCPUs (AMD EPYC).", "Our DFT code, r²SCAN single point with band energies, 3 runs (6 atoms, 147 k-points): from 10 s (bands at 9 k-points) to 23 s (bands at 87 k-points) on 4 vCPUs, summing to 43 s.", "Our DFT code, HSE06 single point with band energies (6 atoms, 147 k-points, bands at 5 k-points): 2.5 min on 16 vCPUs (AMD EPYC).", "Our DFT code, HSE06 single point (6 atoms, 147 k-points): 64 s on 16 vCPUs (Intel Xeon).", "Our DFT code, r²SCAN DFPT Γ-point phonons, permittivity and Born charges with their ground state (6 atoms, 243 k-points, further k-points of its own for the field's response): 82 s on 16 vCPUs (AMD EPYC).", "pydefect, finite-size charge corrections, 9 runs: 2 to 3 s each on 4 vCPUs, summing to 20 s.", "Its runs, timed or not, include those on the perfect crystal, and the semilocal search for the defect's structures."]}}